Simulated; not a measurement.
{"formula": "C18H15N3O", "space_group": "P2_1", "property": "refractive index and optical absorption", "method": {"name": "r²SCAN+rVV10 by independent particles, moved to HSE06's gap, without excitons, local fields, phonons or spin–orbit coupling", "program": "dft", "known_error": "In our tests on three crystals of molecules or rare-gas atoms the refractive index was 6 to 9% too high, partly because their relaxed cells are denser than the measured ones."}, "notes": ["Local fields, which are strong in a molecule or a molecular ion, would lower the index most along its bonds, and can halve the birefringence, though they hardly changed a carbonate's.", "The onsets rest on HSE06's gap, which is too narrow in such crystals, and leave out excitons, which lower a real edge and so take back much of that error, or reverse it. In our two tests, that gap lay 0.3 and 0.4 eV above the measured edge of absorption.", "Coordinates of k are in the reciprocal axes of the conventional cell.", "The remaining notes are on the crystal's structure and ground state.", "In a crystal of molecules, the gap in r²SCAN+rVV10 was typically 35 to 45% narrower than by G₀W₀ in our tests."], "values": {"refractive_index_at_long_wavelengths": 1.86, "electronic_permittivity": 3.45, "refractive_index_at_589_nm": 1.94, "refractive_index_at_589_nm_by_polarisation": {"at 45° from a": 1.68, "along b": 1.85, "at 31° from c": 2.23}, "birefringence_at_long_wavelengths": 0.443, "birefringence_at_589_nm": 0.551, "abbe_number": 13, "onset_of_direct_absorption_at_1_per_μm_eV": 3.86, "onset_above_band_gap_eV": 0.02, "onset_of_direct_absorption_at_10_per_μm_eV": 4.03, "direct_absorption_at_589_nm_per_μm": 0, "efficiency_of_an_ideal_solar_cell_0.5_μm_thick_by_direct_absorption_percent": 0.1}, "structure": {"cell": {"a": 9.164, "b": 5.56, "c": 14.129, "beta": 104.61}, "sites": [["C", "2a", 0.018, 0, 0.4211], ["C", "2a", 0.0424, 0.0724, 0.1666], ["C", "2a", 0.0674, 0.6179, 0.3554], ["C", "2a", 0.0862, 0.0846, 0.6839], ["C", "2a", 0.1205, 0.825, 0.4083], ["C", "2a", 0.1357, 0.4675, 0.619], ["C", "2a", 0.1788, 0.028, 0.0107], ["C", "2a", 0.1882, 0.2596, 0.6714], ["C", "2a", 0.1911, 0.8501, 0.0823], ["C", "2a", 0.2473, 0.9948, 0.9346], ["C", "2a", 0.2743, 0.6415, 0.0772], ["C", "2a", 0.2868, 0.8566, 0.4538], ["C", "2a", 0.3277, 0.7838, 0.9274], ["C", "2a", 0.3405, 0.6082, 1.0009], ["C", "2a", 0.3971, 0.7447, 0.85], ["C", "2a", 0.4204, 0.9454, 0.3215], ["C", "2a", 0.4607, 0.7038, 0.7861], ["C", "2a", 0.4672, 0.1606, 0.289], ["H", "2a", -0.0067, 0.0398, 0.2279], ["H", "2a", 0.0469, 0.602, 0.8999], ["H", "2a", 0.0585, 0.161, 0.4628], ["H", "2a", 0.1269, 0.9212, 0.7237], ["H", "2a", 0.1158, 0.2308, 0.1813], ["H", "2a", 0.1168, 0.1921, 0.0138], ["H", "2a", 0.1469, 0.4809, 0.3465], ["H", "2a", 0.2148, 0.6043, 0.6092], ["H", "2a", 0.2376, 0.1338, 0.8796], ["H", "2a", 0.308, 0.2332, 0.7023], ["H", "2a", 0.2856, 0.507, 0.1342], ["H", "2a", 0.3068, 0.944, 0.525], ["H", "2a", 0.3445, 0.6835, 0.4621], ["H", "2a", 0.4032, 0.4454, 0.9969], ["H", "2a", 0.4252, 0.7598, 0.3002], ["O", "2a", 0.1268, 0.8616, 0.1582], ["N", "2a", 0.3607, 0.0095, 0.3954], ["N", "2a", 0.368, 0.2484, 0.4095], ["N", "2a", 0.432, 0.3418, 0.3455]], "relaxed_in": "r²SCAN+rVV10", "starting_structure": "a measured one from the Crystallography Open Database"}, "ground_state": {"method": "r²SCAN+rVV10", "program": "dft", "energy_above_hull_meV_per_atom": 279, "magnetic_order": "none"}, "notes_on_the_results": {"notes": ["Every transition is moved up by 0.72 eV, which makes the least direct gap 3.86 eV, as in HSE06. The band gap in HSE06 is 3.83 eV, and without phonons nothing is absorbed between the two.", "The transition across r²SCAN+rVV10's least direct gap, at the zone-boundary point k = (0.5, 0, 0), is weak: its Kane energy 2|p|²/m is 0.21 eV, as a mean over polarisations. The first transition at that point whose mean Kane energy is 1 eV or more lies 0.18 eV higher.", "Some polarisation reaches 1 per μm at 3.86 eV, and at 4.08 eV all of them do, a spread of 0.22 eV. The first polarisation lies along b and the last at 42° from a, 90° apart.", "Up to 11 eV, the mean ε₂, smoothed by 0.1 eV, has peaks of 11 at 4.1 eV, 5.0 at 6.2 eV, 2.5 at 6.9 eV and 1.8 at 7.9 eV.", "The remaining notes are on the crystal's structure and ground state.", "Its volume ends 6% smaller than in the measured structure from which it began. The calculation leaves out thermal and zero-point expansion."]}, "run_times": {"this_property": ["HSE06 single point with band energies (74 atoms, 8 k-points, bands at 4 k-points): 61 s on 16 vCPUs (Intel Xeon).", "r²SCAN+rVV10 single point with independent-particle optics (74 atoms, 24 k-points, 12-point k-mesh for the optics, 281 bands, k·p interpolation between the k-points): 73 s on 16 vCPUs (Intel Xeon).", "r²SCAN+rVV10 single point with independent-particle optics (74 atoms, 24 k-points, 1 k-point for the optics, 102 empty bands): 74 s on 16 vCPUs (Intel Xeon).", "Together these used 55 vCPU-minutes."]}}